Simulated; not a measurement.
{"formula": "Sc8SiSe4S3", "space_group": "R-3m", "property": "plasma frequency and Fermi velocity", "method": {"name": "r²SCAN", "program": "The DFT code and BoltzTraP2 26.3.1", "known_error": "In our tests on 28 metals, its plasma frequencies missed the measured ones by 13% in the median and were mostly too high, most of all in the magnets Fe and FeSn, at 1.7 and 2.6 times the measured."}, "notes": ["BoltzTraP2 interpolated the bands from 3588 irreducible k-points. The sums over the Fermi surface are at 300 K, without spin–orbit coupling. The plasma frequency is Drude's, unscreened. All electrons are taken to have one mean free path λ, which isn't calculated. Correlations that make electrons heavier are left out."], "structure": {"cell": {"a": 7.562, "c": 18.803}, "sites": [["Sc", "6c", 0, 0, 0.2589], ["Sc", "18h", 0.1655, 0.8345, 0.0757], ["Si", "3a", 0, 0, 0], ["Se", "3b", 0, 0, 0.5], ["Se", "9d", 0.5, 0, 0.5], ["S", "9e", 0.5, 0, 0]], "relaxed_in": "r²SCAN", "starting_structure": "a calculated one from the Alexandria database"}, "values": {"plasma_frequency_eV": 3.58, "rms_fermi_velocity_1e5_m_per_s": 4.5, "resistivity_times_mean_free_path_1e-16_ohm_m2": 18.7, "lowest_plasma_frequency_eV": 2.86, "highest_plasma_frequency_eV": 3.9, "resistivity_times_mean_free_path_along_best_axis_1e-16_ohm_m2": 15.9, "resistivity_times_mean_free_path_along_worst_axis_1e-16_ohm_m2": 28.7}, "ground_state": {"method": "r²SCAN", "program": "dft", "energy_above_hull_meV_per_atom": 22, "magnetic_order": "none"}, "notes_on_the_results": {"notes": ["The plasma frequency is 3.90 eV in the ab plane and 2.86 along c, with a root mean square of 3.58. On their own k-mesh, these sums have 0.47 states per eV and atom at the Fermi level.", "The resistivity times λ is 15.9 × 10⁻¹⁶ Ω m² in the ab plane and 28.7 along c, with a harmonic mean of 18.7."]}, "run_times": {"this_property": ["r²SCAN single point with band energies, 13 runs (16 atoms, 196 k-points): from 12 s (bands at 32 k-points) to 94 s (bands at 1,313 k-points) on 16 vCPUs (AMD EPYC), summing to 10 min.", "BoltzTraP2, band interpolation and Boltzmann transport, 5 runs (16 atoms, 8 bands): from 3 s (32 irreducible k-points) to 13 s (1,313 irreducible k-points) on 4 vCPUs (AMD EPYC), summing to 28 s.", "BoltzTraP2, band interpolation and Boltzmann transport (16 atoms, 8 bands, 3,588 irreducible k-points): 78 s on 32 vCPUs (AMD EPYC).", "Together these used 3.5 vCPU-hours."]}}